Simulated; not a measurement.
{"fragment": "NO", "formula": "NO", "face": "tetragonal MoSi₂(110)", "about": "Part of a network of reactions for the thermal atomic layer deposition of MoSi2 on itself. The slab was cut from the crystal at rev-vdW-DF2's lattice (a = 3.215, c = 7.867 Å), and is 6.8 Å thick, with its lowest 50% of atoms held and Mo and Si outermost. In rev-vdW-DF2 its surface energy is 8% above that of the lowest face that was tried, (112), at chemical potentials midway between those of the film's equilibria with its two neighbouring solids. In rev-vdW-DF2's tests of this slab with Cl, CO and an adatom, a finer k-mesh than the energies' moved an energy of adsorption by up to 0.005 eV (0.2%), a wider cell (where the site was the same) by 0.007 eV (0.3%), and more held layers by 0.04 eV (2.1%), where the percentages are of those energies' mean size. The film is taken to be this form of the crystal, though it may grow in another, or be amorphous.", "method": "Plane-wave PAW DFT. rev-vdW-DF2 made the structures and vibrations, from starts that learned potentials proposed, and r²SCAN+rVV10, optB88-vdW and RPBE are single points on those structures. optB88-vdW is close kin to rev-vdW-DF2, so their agreement shows little, and RPBE has no dispersion, so it binds large fragments too weakly. A star marks what is adsorbed. Each fragment is alone in its cell on a clean face, where a film that grows is crowded and rough. Energies are electronic, with no zero-point energy unless they say so. The slab is Mo28Si56, with its lowest 42 atoms held, in a cell of 1.25 nm² by 22.5 Å, with a dipole correction. Its k-mesh is 2×2 shifted for structures and 3×3 for energies, which are extrapolated from a Gaussian smearing of 0.2 eV. Each energy had a search for lower electronic states. rev-vdW-DF2's also tested for a magnet, and the other methods have spin only where it found one. Free molecules and solids were relaxed in rev-vdW-DF2 too, in cells and meshes of their own, and each method has one cutoff for them and the slab. Atoms count as bonded within 1.22 times the sum of their covalent radii plus 0.1 Å, and hollows of different stacking aren't told apart. Wavenumbers are with the slab held still, so by the reduced mass the stretch of a bond to one of its atoms is too low, by up to about half where that atom is much the lighter.", "search": "The learned potential PET-MAD relaxed 40 starts, which were made by docking it at random sites. It then tried 16 changes to the lowest. Another learned potential relaxed 48 more starts. DFT relaxed 4 of the proposed structures.", "known_errors": ["Against 9 binding energies of H, O and small molecules on Ru, Rh and Ir, derived from measurements, the mean absolute error was 0.33 eV (29% of the mean size) in rev-vdW-DF2, 0.49 (43%) in r²SCAN+rVV10, 0.33 (29%) in optB88-vdW and 0.29 (25%) in RPBE. In rev-vdW-DF2, all of them were too strong. RPBE's error is mostly that of NH₃ and two alkanes, which it binds too weakly or not at all. In rev-vdW-DF2, 7 differences between them of over 0.2 eV (0.61 on average) were 25% off, and 100% had the right sign. So rev-vdW-DF2 missed our pass mark (0.2 eV and 25%, with differences under 50% off and 85% right in sign). Trends between faces are barely tested. No measured case had a halogen, a precursor or a large ligand, or was on Mo or a compound.", "A random 75 early fragments were searched again, about three times as hard and from another seed. In rev-vdW-DF2 that found a state over 0.1 eV lower (3% of a mean formation energy) in 6 of them, by at most 0.8 eV. The larger ones among them had had about 50 to 65 starts on PET-MAD, where later ones have 112."], "first_starts_that_became_something_else_on_PET-MAD": {"N* + O*": 1}, "adsorption_energy_eV": {"reaction": "NO(g) → NO*", "unpaired_electrons_in_the_gas": 1, "rev-vdW-DF2": -3.18, "r²SCAN+rVV10": -3.27, "optB88-vdW": -3.19, "RPBE": -2.31, "range": "0.96 eV, 32% of their mean size (0.09 eV without RPBE)", "signs": "agree"}, "formation_energy_eV": {"reaction": "NH3(g) + H2O(g) → NO* + 2.5 H2(g)", "rev-vdW-DF2": 1.03, "r²SCAN+rVV10": 1.19, "optB88-vdW": 0.91, "RPBE": 1.79, "range": "0.88 eV, 72% of their mean size (0.28 eV without RPBE)", "signs": "agree"}, "desorption": {"about": "Whole, by detailed balance with an ideal gas, assuming that every collision sticks with no barrier, on 15 sites a nm². It may react sooner. The adsorbate's atoms vibrate harmonically on a rigid slab, with imaginary modes and those under 50 cm⁻¹ raised to that, which understates the entropy of what is loosely bound.", "°C": [200, 300, 400], "rev-vdW-DF2_zero_point_change_on_adsorbing_eV": 0.05, "free_energy_of_adsorption_at_10_Pa_eV": {"rev-vdW-DF2": [-1.91, -1.64, -1.38], "r²SCAN+rVV10": [-1.99, -1.73, -1.47], "optB88-vdW": [-1.91, -1.65, -1.39], "RPBE": [-1.03, -0.77, -0.51]}, "log10_rate_constant_per_s": {"rev-vdW-DF2": [-16.1, -10.3, -6.2], "r²SCAN+rVV10": [-17.0, -11.1, -6.9], "optB88-vdW": [-16.2, -10.4, -6.3], "RPBE": [-6.8, -2.6, 0.3], "range": [10.2, 8.5, 7.2], "range_without_RPBE": [0.9, 0.8, 0.7]}}, "in_rev-vdW-DF2": {"bonded": "N to 1 Mo and 1 Si; O to 1 Mo and 1 Si", "bonds_to_the_slab_Å": {"N1–Si(s)": [1.81], "N1–Mo(s)": [2.06], "O2–Si(s)": [1.81], "O2–Mo(s)": [2.15]}, "own_bonds_Å": {"N1–O2": 1.52}, "bader_charge_e": -1.9, "bader_charges_e": {"N1": -0.95, "O2": -0.95}, "work_function_eV": {"clean": 4.45, "with_it": 4.69}, "d_band_centre_of_the_bonded_atoms_when_clean_eV": -0.11, "largest_move_of_a_slab_atom_Å": 0.29, "wavenumbers_cm-1": "295 333 410 470 557 624", "poses_and_their_eV_above_it_on_the_structures_mesh": [["N to 1 Mo and 1 Si; O to 1 Mo and 1 Si", 0.0], ["N to 1 Mo", 0.18], ["N to 1 Mo and 2 Si; O to 1 Mo", 0.28]], "structure_Å": "N1 0.00 0.00 1.32; O2 -1.47 0.39 1.40; Si(s) 0.82 1.08 0.12; Mo(s) -1.02 -1.16 -0.03; Si(s) -1.89 1.58 0.10"}, "doubts": ["Some of these results are doubtful; see the notes after them."], "notes_on_the_results": {"doubts": ["In DFT 1 of its 4 starts didn't stay whole, and the lowest of those became N* + O*, so this minimum may be a high and short-lived one, whose energy is no guide to how strongly the face binds it."]}, "run_times": ["a search for a fragment's poses with the learned potential PET-MAD (86 atoms): 148 s on 16 vCPUs (Intel Xeon).", "relaxations with a learned potential, and not DFT (86 atoms): 6 s on one shared H100.", "rev-vdW-DF2 relaxation of a slab, 5 runs (84 to 86 atoms): 23 to 122 s each on 16 vCPUs (AMD EPYC, Intel Xeon).", "rev-vdW-DF2 single point on a slab, with a search for lower electronic states, 3 runs (84 to 86 atoms): 35 to 373 s each on 16 vCPUs (AMD EPYC, Intel Xeon).", "r²SCAN+rVV10 single point on a slab, with a search for lower electronic states, 2 runs (84 to 86 atoms): 251 to 530 s each on 16 vCPUs (Intel Xeon).", "optB88-vdW single point on a slab, with a search for lower electronic states, 2 runs (84 to 86 atoms): 29 to 63 s each on 16 vCPUs (AMD EPYC, Intel Xeon).", "RPBE single point on a slab, with a search for lower electronic states, 2 runs (84 to 86 atoms): 98 to 101 s each on 16 vCPUs (Intel Xeon).", "rev-vdW-DF2 force constants of an adsorbate by finite differences in the DFT code (86 atoms): 125 s on 16 vCPUs (AMD EPYC)."]}